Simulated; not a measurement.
{"formula": "Y2InGa2", "space_group": "P4/mbm", "property": "orbital make-up of the electronic states", "method": {"name": "r²SCAN, with Löwdin's projections of the states", "program": "our DFT code", "known_error": "In our tests on 61 crystals, our DFT code and VASP agreed within 0.05 eV on a centre and 1 point on a share nine times in ten, but another choice of orbitals often changes a share by 10 to 60% of itself, and typically moves a centre by 0.1 eV, or by 0.3 for an early metal's d and 0.7 for a metal's p."}, "notes": ["Our DFT code projects the states on free atoms' orbitals, made orthogonal by Löwdin's method, and our own script averages over energy, so counts and shares are approximate.", "A shell's centre is the mean energy of the middle 80% of its filled states, over all its element's atoms, and its marks are the means around their 10% and 90% points. Its count includes its share of the bonds, so a formally empty shell has one too.", "Energies are from the Fermi level, and states are counted down to −17 eV. A shell may have gaps between its marks, so its centre is a mean and needn't be a level. Weight in a distant band can pull a mark far out, and the centre too.", "Densities of states are of both spins, and are converged to about 5%, except beside narrow peaks and in dips. Those at the Fermi level are averaged over about 0.1 eV, so beside a steep edge they take in its tail.", "The rest of the states lies in shells that aren't named, such as most elements' outer s, or in no orbital, as between the atoms. Most metals' empty p shells aren't projected on, so their neighbours' counts and shares take in part of that weight.", "The d shell of Y is wide enough to take in part of the neighbours' states, so its weight in the filled states and at the Fermi level can be too high.", "These states are calculated without spin–orbit coupling, which would split In 5p."], "values": {"filled_shells": {"Y 4d": {"electrons_per_atom": 2.0, "centre_eV": -1.88, "lower_mark_eV": -6.2, "upper_mark_eV": -0.3}, "In 5s": {"electrons_per_atom": 1.0, "centre_eV": -5.99, "lower_mark_eV": -8.5, "upper_mark_eV": -2.8}, "In 5p": {"electrons_per_atom": 2.2, "centre_eV": -2.63, "lower_mark_eV": -6.9, "upper_mark_eV": -0.7}, "Ga 4s": {"electrons_per_atom": 1.1, "centre_eV": -6.49, "lower_mark_eV": -8.6, "upper_mark_eV": -2.8}, "Ga 4p": {"electrons_per_atom": 2.3, "centre_eV": -2.33, "lower_mark_eV": -6.4, "upper_mark_eV": -0.6}}, "states_at_the_fermi_level_per_eV_per_atom": 0.58, "mean_states_per_eV_per_atom_in_ranges_from_the_fermi_level": {"−1.5 to 0 eV": 0.68, "−0.3 to 0 eV": 0.47, "0 to 0.3 eV": 0.42, "0 to 1.5 eV": 0.36}, "shares_at_the_fermi_level_percent": {"Y 4d": 57, "Ga 4p": 27, "In 5p": 7, "Ga 4s": 3, "In 5s": 2, "the rest": 4}, "states_at_the_fermi_level_per_eV_per_atom_of_its_element": {"Y 4d": 0.82, "In 5s": 0.054, "In 5p": 0.19, "Ga 4s": 0.039, "Ga 4p": 0.4}}, "structure": {"cell": {"a": 7.213, "c": 4.398}, "sites": [["Y", "4g", 0.1735, 0.6735, 0], ["In", "2b", 0, 0, 0.5], ["Ga", "4h", 0.3762, 0.8762, 0.5]], "relaxed_in": "r²SCAN", "starting_structure": "a calculated one from the Open Quantum Materials Database"}, "ground_state": {"method": "r²SCAN", "program": "our DFT code", "energy_above_hull_meV_per_atom": 0, "magnetic_order": "none"}, "notes_on_the_results": {"notes": ["Within 1.5 eV of the Fermi level the density of states, per eV and atom and averaged over about 0.1 eV, is highest (1.26) at −1.00 eV. It stays above half of that from −1.33 to −0.78 eV. Within 1.5 eV of the Fermi level it is lowest (0.27) at +0.40 eV."]}, "run_times": {"this_property": ["Our DFT code, r²SCAN single point with density of states (10 atoms, 200 k-points, 1,215-point k-mesh for the density of states): 17 s on 16 vCPUs (AMD EPYC)."]}}